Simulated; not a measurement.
{"subject": "A step of wet etching: the Ge–Si bond of GeH₂–Si on an edge of a ten-atom cage cut from silicon and capped with H, as on a (100) face, with Si elsewhere, attacked in water by OH⁻, with 3 further water molecules", "context": "The cluster is a free molecule that stands for one site of SiGe, with no lattice to hold it. The etchant is met in TMAH, KOH and ammonia baths. Clusters and etchants are crossed systematically, so this needn't be a workable etch, and one step's rate isn't a film's etch rate.", "cluster_smiles": "[SiH2]1[SiH]2[SiH2][SiH]3[SiH2][SiH]1[SiH2][SiH:2]([SiH2]2)[GeH2:1]3", "etchant_smiles": "[OH-:3]", "numbered_atoms": "1 is the centre, 2 leaves it, and 3 or an atom like it attacks. Protons on N, O, S and halogens are free to move, so the names are of the starting forms.", "total_charge": -1, "method": {"search": "A learned potential (OrbMol-v2), with a correction for the solvent that we fitted to DFT, searched at random for the complexes, intermediates and saddles, with protons passing directly or by way of the other molecules. It kept only paths on which the named etchant breaks the named bond, though a water may bind the centre too, and which leave the cluster's other bonds whole. So an attack by another of the molecules, on another bond or on a capping group may be faster. Most of that search ran on a quicker network that we taught to copy the potential, which then refined the lowest. All structures are closed shells, so no path by way of radicals, or of the solid's own electrons and holes, was searched.", "structures_and_vibrations": "B3LYP-D4 in PySCF, in a C-PCM continuum of water with SMD's radii (but at least 2 Å for metals), then converged the lowest candidates, followed each saddle downhill to both its ends by relaxations in short steps, and gave the vibrations, by differences of its forces. Its basis is def2-SVP on H to F, and def2-TZVP on heavier atoms without the main groups' f functions, with diffuse functions on N, chalcogens and halogens. Every structure, vibration and energy here is from DFT or beyond. ", "energies": "Final energies are single points by PySCF, in the def2-TZVPD basis with density fitting, in SMD's continuum of water at 25 °C, with SMD18's radii for Br and I and at least 2 Å for each metal. Elements past Kr have def2's scalar-relativistic core potentials, and there is no other relativity, no spin–orbit coupling and no counterpoise correction. The second continuum is C-PCM, with 1.2 times the van der Waals radii (1.32 Å for H, and at least 2.4 Å for metals) and no surface tensions. The values in a vacuum are on the same structures. There most ions with two or more negative charges don't bind their last electrons, which only the basis holds in.", "charges_and_bond_orders": "Charges, Wiberg's bond orders (both in intrinsic atomic orbitals) and frontier levels are ωB97M-V's in SMD. Atoms are numbered by their lines in that point's own structure, and angles are in degrees.", "free_energies": "A free energy adds to each method's energy the zero-point and thermal terms of a rigid rotor and harmonic oscillator, with Grimme's free-rotor entropy for soft modes, at 1 mol/L. Each state is the lowest arrangement that was found for it, with no symmetry number or entropy of conformers, so values are for one bond. Changes of conformer and of hydrogen bonds, the moves of protons away from an intermediate's centre or within the reactants' and products' complexes, and a metal's uptake of water are all taken to be fast.", "barriers_and_rates": "The barrier is the largest rise in free energy along the path, from the separate reactants, their complex, or any intermediate that is reached before that rise's top. B3LYP-D4, with estimated thermal terms, judges which minima off the path are so reached. But where such a minimum seemed deep enough to raise the barrier, and its way in lay within about 30 kJ/mol of that top, ωB97M-V at 25 °C settles it for all methods. Every method's barrier is along the path that is lowest by ωB97M-V, which needn't be its own lowest. Rates are Eyring's, with no tunnelling or recrossing. The continuum is that of pure water at 25 °C at every temperature, which is a rough stand-in for a hot or concentrated bath, and its own entropy is counted in the energy. Bringing molecules together costs a gas's entropy here, so a barrier from the separate reactants probably grows too fast with temperature, by roughly 15 kJ/mol in 100 K, and these rates give no reliable activation energy."}, "known_errors": "These calculations missed their check against measurements, in every method. On 31 measured rates of molecules in water, ωB97M-V's barriers are 13 kJ/mol (17%) off on average, which is over a hundredfold in rate. It orders 49 of 53 clearly different pairs of molecules' rates rightly, but its differences are about as far off as the measured ones are large. Against 19 etch rates of Si, Ge and their compounds, each taken as one site's barrier, it's 27 kJ/mol (30%) off, and orders only 16 of 21 clear pairs rightly, so it doesn't predict selectivities. Its 22 activation energies are 30 kJ/mol (51%) too low on average. No molecule tested an oxidation, fluoride's attack on Si, or any bond of Si or Ge but Si–O, and nothing tested HfO₂, ZrO₂, a low-k film or any III–V compound but AlN. For bonds of Ge, ωB97M-V rightly makes SiGe slower than Si in TMAH, but with a barrier 40 kJ/mol (46%) too high. That of Ge in H₂O₂ is 57 (83%) too high, which wrongly makes it slower than Si there, though it really etches far faster. Water's own path also runs in such a bath, so a barrier above water's doesn't mean that this etchant slows the step. In our own tests, three new searches in place of the one, with an earlier and less thorough way of following them up, moved 102 barriers by 4 kJ/mol (6%) on average, 13 of them by over 10, and by at most 26. Converging and vibrating the structures again in a triple-zeta basis on every atom moved 21 smaller cases' barriers by 1.2 kJ/mol (1.4%) on average, and by at most 4. The forces leave out the grid's response. Adding it, on a finer grid, moved 34 structures' free energies by 0.3 kJ/mol on average (0.4% of a typical barrier), and by at most 3.", "separate_reactants": {"about": "The zero of every level is the cluster alone at 1 mol/L, and the etchant together with its waters at 1 mol/L, each in the continuum.", "cluster": {"centre": "Ge10", "centre's_charge": 0.1, "centre's_neighbours": [{"atoms": "Ge10–Si8", "group": "SiH(Si)(Si), which leaves", "length_ang": 2.396, "bond_order": 0.99, "charge": 0.07}, {"atoms": "Ge10–Si4", "group": "SiH(Si)(Si)", "length_ang": 2.396, "bond_order": 0.99, "charge": 0.07, "angle_from_the_leaving_atom": 109}, {"atoms": "Ge10–H25", "group": "H", "length_ang": 1.546, "bond_order": 0.97, "charge": -0.06, "angle_from_the_leaving_atom": 110}, {"atoms": "Ge10–H26", "group": "H", "length_ang": 1.546, "bond_order": 0.97, "charge": -0.06, "angle_from_the_leaving_atom": 110}], "highest_filled_eV": -9.347, "lowest_empty_eV": 0.428}, "etchant_with_its_waters": {"molecules": "OH⁻ + 3 H₂O", "highest_filled_eV": -9.85}}, "mechanism": "direct: no adduct of the new group was found to lie on the path", "lowest_path_found": [{"point": "the reactants' complex", "molecules": "GeSi₉H₁₆ + OH⁻ + 3 H₂O", "free_energy_at_25_C_kJ_per_mol": {"ωB97M-V": 30.1, "PBE0-D3(BJ)": 30.5, "r²SCAN-D4": 30.0, "LC-ωPBE-D3(BJ)": 30.9, "ωB97M-V in C-PCM": 41.2}, "energy_without_thermal_terms_by_ωB97M-V_kJ_per_mol": -25.7, "centre": "Ge10", "centre's_charge": 0.09, "centre's_neighbours": [{"atoms": "Ge10–Si8", "group": "SiH(Si)(Si), which leaves", "length_ang": 2.395, "bond_order": 0.99, "charge": 0.07}, {"atoms": "Ge10–Si4", "group": "SiH(Si)(Si)", "length_ang": 2.396, "bond_order": 0.98, "charge": 0.08, "angle_from_the_leaving_atom": 109}, {"atoms": "Ge10–H29", "group": "H", "length_ang": 1.543, "bond_order": 0.96, "charge": -0.06, "angle_from_the_leaving_atom": 111}, {"atoms": "Ge10–H30", "group": "H", "length_ang": 1.547, "bond_order": 0.97, "charge": -0.06, "angle_from_the_leaving_atom": 109}], "imaginary_modes_counted_as_real_per_cm": ["22i"]}, {"point": "held point 1", "what": "No lower saddle was found for this part, in which Ge10–O11 forms, Ge10–Si8 breaks and H34 moves from O11 to O13. In its place this is the structure relaxed with Si8–Ge10 held apart, from which DFT falls to the bonded side when it's let go.", "force_left_on_that_bond_eV_per_ang": 0.12, "free_energy_at_25_C_kJ_per_mol": {"ωB97M-V": 93.9, "PBE0-D3(BJ)": 106.9, "r²SCAN-D4": 103.2, "LC-ωPBE-D3(BJ)": 124.5, "ωB97M-V in C-PCM": 90.6}, "energy_without_thermal_terms_by_ωB97M-V_kJ_per_mol": 24.8, "centre": "Ge10", "centre's_charge": 0.67, "centre's_neighbours": [{"atoms": "Ge10–Si8", "group": "SiH(Si)(Si), which leaves", "length_ang": 4.306, "bond_order": 0, "charge": -0.43}, {"atoms": "Ge10–Si4", "group": "SiH(Si)(Si)", "length_ang": 2.401, "bond_order": 0.96, "charge": 0.02, "angle_from_the_leaving_atom": 70}, {"atoms": "Ge10–O11", "group": "OH", "length_ang": 1.845, "bond_order": 0.72, "charge": -0.86, "hydrogen_bonds_accepted": 1, "angle_from_the_leaving_atom": 161}, {"atoms": "Ge10–H29", "group": "H", "length_ang": 1.543, "bond_order": 0.94, "charge": -0.1, "angle_from_the_leaving_atom": 61}, {"atoms": "Ge10–H30", "group": "H", "length_ang": 1.542, "bond_order": 0.95, "charge": -0.09, "angle_from_the_leaving_atom": 95}]}, {"point": "intermediate 1", "what": "an intermediate with the bond broken and a new group on the centre", "molecules": "GeSi₉H₁₇O⁻ + 3 H₂O", "free_energy_at_25_C_kJ_per_mol": {"ωB97M-V": 82.5, "PBE0-D3(BJ)": 86.3, "r²SCAN-D4": 85.5, "LC-ωPBE-D3(BJ)": 104.2, "ωB97M-V in C-PCM": 77.1}, "energy_without_thermal_terms_by_ωB97M-V_kJ_per_mol": 16.4, "centre": "Ge10", "centre's_charge": 0.55, "centre's_neighbours": [{"atoms": "Ge10–Si8", "group": "SiH(Si)(Si), which leaves", "length_ang": 3.051, "bond_order": 0.33, "charge": -0.3}, {"atoms": "Ge10–Si4", "group": "SiH(Si)(Si)", "length_ang": 2.387, "bond_order": 0.96, "charge": 0.05, "angle_from_the_leaving_atom": 85}, {"atoms": "Ge10–O11", "group": "OH", "length_ang": 1.93, "bond_order": 0.55, "charge": -0.9, "hydrogen_bonds_accepted": 1, "angle_from_the_leaving_atom": 171}, {"atoms": "Ge10–H29", "group": "H", "length_ang": 1.54, "bond_order": 0.93, "charge": -0.1, "angle_from_the_leaving_atom": 82}, {"atoms": "Ge10–H30", "group": "H", "length_ang": 1.538, "bond_order": 0.93, "charge": -0.1, "angle_from_the_leaving_atom": 77}]}, {"point": "saddle 1", "what": "Between the two ends of its descents, H33 moves from O12 to Si8.", "unstable_mode_per_cm": "1652i", "that_mode_mostly_changes": ["O12–H33", "Si8–H33"], "free_energy_at_25_C_kJ_per_mol": {"ωB97M-V": 116.3, "PBE0-D3(BJ)": 114.0, "r²SCAN-D4": 98.9, "LC-ωPBE-D3(BJ)": 131.5, "ωB97M-V in C-PCM": 111.0}, "energy_without_thermal_terms_by_ωB97M-V_kJ_per_mol": 64.0, "centre": "Ge10", "centre's_charge": 0.66, "centre's_neighbours": [{"atoms": "Ge10–Si8", "group": "SiH₂(Si)(Si), which leaves", "length_ang": 4.232, "bond_order": 0, "charge": -0.14}, {"atoms": "Ge10–Si4", "group": "SiH(Si)(Si)", "length_ang": 2.405, "bond_order": 0.95, "charge": 0.02, "angle_from_the_leaving_atom": 80}, {"atoms": "Ge10–O12", "group": "O", "length_ang": 1.794, "bond_order": 0.82, "charge": -0.9, "hydrogen_bonds_accepted": 3, "angle_from_the_leaving_atom": 40}, {"atoms": "Ge10–H29", "group": "H", "length_ang": 1.55, "bond_order": 0.93, "charge": -0.11, "angle_from_the_leaving_atom": 143}, {"atoms": "Ge10–H30", "group": "H", "length_ang": 1.552, "bond_order": 0.92, "charge": -0.12, "angle_from_the_leaving_atom": 100}], "other_changing_bonds": [{"atoms": "Si8–H33", "length_ang": 1.752, "bond_order": 0.62}, {"atoms": "O12–H33", "length_ang": 1.338, "bond_order": 0.31}]}, {"point": "the products' complex", "molecules": "GeSi₉H₁₇O⁻ + 3 H₂O", "free_energy_at_25_C_kJ_per_mol": {"ωB97M-V": 46.7, "PBE0-D3(BJ)": 60.6, "r²SCAN-D4": 47.3, "LC-ωPBE-D3(BJ)": 56.7, "ωB97M-V in C-PCM": 50.3}, "energy_without_thermal_terms_by_ωB97M-V_kJ_per_mol": -5.3, "centre": "Ge10", "centre's_charge": 0.67, "centre's_neighbours": [{"atoms": "Ge10–Si8", "group": "SiH₂(Si)(Si), which leaves", "length_ang": 7.164, "bond_order": 0, "charge": 0.21}, {"atoms": "Ge10–Si4", "group": "SiH(Si)(Si)", "length_ang": 2.41, "bond_order": 0.94, "charge": 0.02}, {"atoms": "Ge10–O11", "group": "O", "length_ang": 1.777, "bond_order": 0.88, "charge": -0.96, "hydrogen_bonds_accepted": 3}, {"atoms": "Ge10–H29", "group": "H", "length_ang": 1.553, "bond_order": 0.91, "charge": -0.13}, {"atoms": "Ge10–H30", "group": "H", "length_ang": 1.556, "bond_order": 0.92, "charge": -0.12}]}], "barrier": {"at_25_C_kJ_per_mol": {"ωB97M-V": 116.3, "PBE0-D3(BJ)": 114.0, "r²SCAN-D4": 103.2, "LC-ωPBE-D3(BJ)": 131.5, "ωB97M-V in C-PCM": 111.0}, "range_over_the_methods_kJ_per_mol": 28.3, "that_range_as_percent_of_ωB97M-V's_barrier": 24, "by_ωB97M-V_it_runs": "from the separate reactants to saddle 1", "its_parts_by_ωB97M-V_kJ_per_mol": {"energy_in_a_vacuum": -26.8, "the_continuum": 90.8, "zero_point_energy": -3.4, "thermal_enthalpy": -0.6, "minus_T_times_entropy": 56.3}}, "rates": [{"celsius": 25, "barrier_by_ωB97M-V_kJ_per_mol": 116.3, "log10_of_the_rate_per_second_with_1_mol_per_L_of_etchant": {"ωB97M-V": -7.6, "PBE0-D3(BJ)": -7.2, "r²SCAN-D4": -5.3, "LC-ωPBE-D3(BJ)": -10.2, "ωB97M-V in C-PCM": -6.7}, "log10_of_the_dilute_rate_constant_from_the_separate_reactants_by_ωB97M-V_L_per_mol_s": -7.6}, {"celsius": 80, "barrier_by_ωB97M-V_kJ_per_mol": 127.0, "log10_of_the_rate_per_second_with_1_mol_per_L_of_etchant": {"ωB97M-V": -5.9, "PBE0-D3(BJ)": -5.6, "r²SCAN-D4": -4.0, "LC-ωPBE-D3(BJ)": -8.2, "ωB97M-V in C-PCM": -5.1}}], "net_reaction": {"about": "That bond's reaction with the neutral reagent, between separate molecules in the continuum with no explicit water, each at 1 mol/L but for water, which is pure. Against eight measured equilibria, ωB97M-V's net reactions are 28 kJ/mol (109%) too favourable for the four in which HF replaces a borate's OH, and 6 (47%) off on average for the rest.", "smiles": "O + [SiH2]1[SiH]2[SiH2][SiH]3[SiH2][SiH]1[SiH2][SiH]([SiH2]2)[GeH2]3 >> [OH][GeH2][SiH]1[SiH2][SiH]2[SiH2][SiH2][SiH2][SiH]([SiH2]2)[SiH2]1", "free_energy_at_25_C_kJ_per_mol": {"ωB97M-V": 42.4, "PBE0-D3(BJ)": 55.9, "r²SCAN-D4": 46.6, "LC-ωPBE-D3(BJ)": 52.1, "ωB97M-V in C-PCM": 48.5}, "energy_without_thermal_terms_by_ωB97M-V_kJ_per_mol": 18.7}, "other_saddles_or_held_points": {"about": "These are the structures' own B3LYP-D4 energies, with no thermal terms, above the reactants' complex. None is on the paths above.", "list": [{"between": ["the reactants' complex", "an adduct"], "is_a_saddle": true, "energy_kJ_per_mol": 64.5, "changing_bonds_ang": ["Si–Ge 2.77", "Ge–O 2.04"]}]}, "starts_in_the_search": 9219, "series": ["MH₂–M′ in a ten-atom cage, as on a (100) face, in which what changes is the elements", "GeH₂–Si on an edge of a ten-atom cage cut from silicon and capped with H, as on a (100) face, with Si elsewhere with each etchant"], "run_times": ["search by a learned potential (OrbMol-v2) plus a model of solvation (37 atoms): 1,354 s on 32 vCPUs (Intel Xeon).", "convergence of saddles, with the descents to their ends, by B3LYP-D4 in C-PCM water, in PySCF, 4 runs (37 atoms): 1,690 to 4,568 s each on 16 vCPUs (AMD EPYC, Intel Xeon).", "relaxation of the lowest candidates by B3LYP-D4 in C-PCM water, in PySCF, 6 runs (26 to 37 atoms): 74 to 2,019 s each on 16 vCPUs (AMD EPYC, Intel Xeon).", "vibrations by B3LYP-D4 in C-PCM water, in PySCF, 12 runs (26 to 37 atoms): 820 to 1,912 s each on 32 vCPUs (AMD EPYC, Intel Xeon).", "def2-TZVPD single points in PySCF, in four functionals in SMD water, and in ωB97M-V also in C-PCM and a vacuum, 6 runs (37 atoms): 805 to 1,237 s each on 16 vCPUs (AMD EPYC, Intel Xeon).", "search by a learned potential (OrbMol-v2) plus a model of solvation, 3 runs (11 to 29 atoms): 41 to 594 s each on 16 vCPUs (AMD EPYC, Intel Xeon).", "relaxation of the lowest candidates by B3LYP-D4 in C-PCM water, in PySCF, 2 runs (3 to 11 atoms): 17 to 108 s each on 4 vCPUs (AMD EPYC).", "vibrations by B3LYP-D4 in C-PCM water, in PySCF, 2 runs (3 to 11 atoms): 7 to 101 s each on 4 vCPUs (AMD EPYC).", "search by a learned potential (OrbMol-v2) plus a model of solvation (3 atoms): 10 s on 4 vCPUs (AMD EPYC).", "def2-TZVPD single points in PySCF, in four functionals in SMD water, and in ωB97M-V also in C-PCM and a vacuum, 2 runs (26 to 29 atoms): 373 to 629 s each on 8 vCPUs (AMD EPYC).", "def2-TZVPD single points in PySCF, in four functionals in SMD water, and in ωB97M-V also in C-PCM and a vacuum, 2 runs (3 to 11 atoms): 18 to 74 s each on 4 vCPUs (AMD EPYC)."]}